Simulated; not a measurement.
{"step": "SiH2Cl2* → SiHCl2* + H*", "covered_by": "(EtCp)*, 3 in the cell, or 1.9 a nm²", "abbreviations": {"EtCp": "ethylcyclopentadienyl, C7H9"}, "face": "CoSi(100)", "about": "Part of a network of reactions for the thermal atomic layer deposition of CoSi on itself. The slab was cut from the crystal at rev-vdW-DF2's lattice (a = 4.419 Å), and is 7.5 Å thick, with its lowest 50% of atoms held and Co and Si outermost. In rev-vdW-DF2 it had the lowest surface energy, by only 1 to 3%, of 29 endings of 6 low-index faces that aren't polar, each in its smallest cell, at chemical potentials midway between those of the film's equilibria with its two neighbouring solids. In rev-vdW-DF2's tests of this slab with Cl, CO and an adatom, a finer k-mesh than the energies' moved an energy of adsorption by up to 0.008 eV (0.5%), a wider cell (where the site was the same) by 0.005 eV (0.3%), and more held layers by 0.01 eV (0.7%), where the percentages are of those energies' mean size. The clean slab has no moment in rev-vdW-DF2, but r²SCAN+rVV10 has a magnetic state that is 20 meV an atom lower, which isn't used.", "method": "Plane-wave PAW DFT in our DFT code. rev-vdW-DF2 made the structures and vibrations, from starts that learned potentials proposed, and r²SCAN+rVV10, optB88-vdW and RPBE are single points on those structures. optB88-vdW is close kin to rev-vdW-DF2, so their agreement shows little. RPBE has no dispersion, so it binds large fragments too weakly, to the slab and to each other. A star marks what is adsorbed. Energies are electronic, with no zero-point energy unless they say so. PET-MAD ran with D3 dispersion. The slab is Co64Si64, with its lowest 64 atoms held, in a cell of 1.56 nm² by 25 Å, with a dipole correction. Its k-mesh is 2×2 shifted for structures and 2×2 shifted for energies, which are extrapolated from a Gaussian smearing of 0.2 eV. Each energy had a search for lower electronic states. rev-vdW-DF2's also tested for a magnet, and the other methods have spin only where it found one. In a bond or a structure the slab's atoms are marked (s) and the layer's (l), and z is from the slab's highest atom under the layer alone. Atoms count as bonded within 1.22 times the sum of their covalent radii plus 0.1 Å, and hollows of different stacking aren't told apart. Wavenumbers are with the slab held still, so by the reduced mass the stretch of a bond to one of its atoms is too low, by up to about half where that atom is much the lighter. The layer is held still too, so the stretch of a heavy atom's bond to one of its light atoms can be several times too low. The layer's copies are spectators, and whatever the equation names is added to them. Every structure has that same count, which stay whole on the slab but are arranged anew, and its energy is taken against the layer alone, as its own search arranged it, which needn't be the lowest way. What is added can squeeze the spectators into the rest of a small cell, which can cost more than on a wide face at this coverage. Only a metal atom that is added, bare or in a complex, may bond to spectators, and not if one of its ligands is their like. Any other bond to one counts as another species, and so as another step. Whether such a layer would form, or last at a process's temperature, isn't tested here. Each reactant and product is at its lowest found, in a cell of its own with the whole layer. But SiH2Cl2* was sought by landing the free molecule, so a lower form may lie behind a barrier. A path may pass through such a form, and the values still count from the given one.", "the_layer_alone_in_rev-vdW-DF2": {"copies_by_their_bonds": {"C to 1 Co (×2); C to 1 Si": 3}}, "search": "The learned potential PET-MAD began 18 scans and 40 guesses with the bonds half made, tried tops in 64 further arrangements of the spectators, and refined the lowest. DFT tried 3 of its lowest paths, and a lower one may exist. Moves between sites, of the spectators too, are taken to be faster than the step.", "known_errors": ["Against 15 barriers of small molecules on Ru, Rh, Ir and NiAl, derived from measurements (three are those of functionals that match molecular beams, one of them RPBE), the mean absolute error was 0.41 eV (46% of the mean size) in rev-vdW-DF2, 0.50 (55%) in r²SCAN+rVV10, 0.35 (39%) in optB88-vdW and 0.16 (18%) in RPBE. On average rev-vdW-DF2 put the 7 from the gas 0.56 eV (77%) too low, the 5 splittings on the surface 0.29 eV (31%) too low and the 3 recombinations 0.28 eV (22%) too high. In rev-vdW-DF2, 29 differences between them of over 0.2 eV (0.87 on average) were 58% off, and 86% had the right sign. So rev-vdW-DF2 missed our pass mark (0.2 eV and 25%, with differences under 50% off and 85% right in sign). RPBE met it. Trends between faces are barely tested. No measured case had a halogen, a precursor or a large ligand, or was on Mo or a silicide.", "That check is of clean faces. Among spectators only two values were checked, water's binding among O on Ru and CO's barrier to burning among O on Rh (with 0.44 of a layer, against the measured 0.5), and the mean absolute error was 0.18 eV (20% of the mean size) in rev-vdW-DF2, 0.33 (37%) in r²SCAN+rVV10, 0.18 (21%) in optB88-vdW and 0.27 (30%) in RPBE. These are too few for a pass.", "A lower arrangement may exist. A fragment that is no step's reactant has seldom had such a start.", "Of 161 random states and tops on covered faces, a search twice as long from another seed found one lower by over 0.1 eV for 29 (18%), by 1.12 eV at most, and only a higher one for 25. It found one for 1 of the 2 that had none.", "In 14 random cases with no spin in the narrower cells, VASP's r²SCAN+rVV10 gave the saddles' heights over their two ends within 0.008 eV of this program's on average (1.0% of their mean size), and 0.04 eV at worst."], "outcome": "The top is a saddle that was converged on DFT's forces, with a negative curvature along its mode. DFT relaxations from its two sides gave the structures before and after it. Those could stop at 0.05 eV/Å, so either may be a shelf and no true minimum.", "top_above_the_reactants_eV": {"covered": {"rev-vdW-DF2": 0.24, "r²SCAN+rVV10": 0.27, "optB88-vdW": 0.26, "RPBE": 0.25, "range": "0.03 eV, 12% of their mean size (0.03 eV without RPBE)"}}, "top_above_the_free_molecule_eV": {"covered": {"rev-vdW-DF2": -1.54, "r²SCAN+rVV10": -1.7, "optB88-vdW": -1.51, "RPBE": -0.23, "range": "1.47 eV, 118% of their mean size (0.19 eV without RPBE)", "signs": "agree"}, "clean": {"rev-vdW-DF2": -1.36, "r²SCAN+rVV10": -1.54, "optB88-vdW": -1.28, "RPBE": -0.4}}, "top_above_the_products_eV": {"covered": {"rev-vdW-DF2": 0.05, "r²SCAN+rVV10": 0.14, "optB88-vdW": 0.0, "RPBE": 0.34, "range": "0.34 eV, 257% of their mean size (0.14 eV without RPBE)"}, "clean": {"rev-vdW-DF2": 0.38, "r²SCAN+rVV10": 0.49, "optB88-vdW": 0.26, "RPBE": 0.3}}, "reaction_energy_eV": {"covered": {"rev-vdW-DF2": 0.19, "r²SCAN+rVV10": 0.13, "optB88-vdW": 0.26, "RPBE": -0.09, "range": "0.35 eV, 209% of their mean size (0.13 eV without RPBE)", "signs": "differ, but only by RPBE's"}}, "rise_of_the_top_from_the_clean_face_eV": {"rev-vdW-DF2": -0.17, "r²SCAN+rVV10": -0.16, "optB88-vdW": -0.24, "RPBE": 0.17, "range": "0.41 eV, 222% of their mean size (0.08 eV without RPBE)", "signs": "differ, but only by RPBE's"}, "entrance": "PET-MAD pressed the molecule through the layer onto the slab and lifted it off in several ways, and DFT relaxed only the highest point of the lowest one or two, with the height of its centre held and springs that keep its bonds from stretching far, which can raise it. A point whose layer then moved by over 0.8 Å is passed over, so the easiest way in may be lower. It lay 6.4 Å from the slab, and at -0.11 eV against the free molecule in rev-vdW-DF2. So no clear barrier over the gas was seen, but the potential may hide one further in. The layer moved by up to 0.4 Å in that relaxation, so a point further in may lie higher.", "rates": {"about": "By transition-state theory, at kT/h over the highest in free energy of the top and the two sides, with no tunnelling, diffusion or count of equivalent paths. Where two fragments meet, a constant is per site, and is to be multiplied by both coverages. The adsorbate's atoms vibrate harmonically on a rigid slab, with imaginary modes and those under 50 cm⁻¹ raised to that, which understates the entropy of what is loosely bound. They leave out the layer's own vibrations and the entropy of its arrangements.", "°C": [200, 300, 400], "forward": {"rev-vdW-DF2_zero_point_change_to_the_top_eV": -0.06, "rev-vdW-DF2_prefactor_over_the_top_at_300_°C_per_s": "1.5e+13", "log10_rate_constant_per_s": {"rev-vdW-DF2": [11.2, 11.6, 11.9], "r²SCAN+rVV10": [10.9, 11.4, 11.7], "optB88-vdW": [11.0, 11.4, 11.7], "RPBE": [11.1, 11.5, 11.8], "range": [0.3, 0.2, 0.2], "range_without_RPBE": [0.3, 0.2, 0.2]}}, "backward": {"rev-vdW-DF2_zero_point_change_to_the_top_eV": -0.01, "rev-vdW-DF2_prefactor_over_the_top_at_300_°C_per_s": "6.5e+12", "log10_rate_constant_per_s": {"rev-vdW-DF2": [12.3, 12.4, 12.5], "r²SCAN+rVV10": [11.4, 11.6, 11.8], "optB88-vdW": [12.8, 12.8, 12.9], "RPBE": [9.2, 9.9, 10.3], "range": [3.6, 2.9, 2.6], "range_without_RPBE": [1.4, 1.2, 1.1]}}, "from_the_gas": {"about": "Of an ideal gas that is trapped at every collision, and then either leaves or takes this step, on 15 sites a nm². It assumes a free way to where the path begins, which may be a ready hole in the layer, so the real chance may be orders of magnitude lower.", "collisions_per_site_and_s_at_10_Pa": [8000.0, 7300.0, 6700.0], "log10_chance_per_collision_if_the_way_in_is_free": {"rev-vdW-DF2": [0.0, 0.0, 0.0], "r²SCAN+rVV10": [0.0, 0.0, 0.0], "optB88-vdW": [0.0, 0.0, 0.0], "RPBE": [-1.4, -1.7, -1.9], "range": [1.4, 1.7, 1.9], "range_without_RPBE": [0.0, 0.0, 0.0]}}}, "in_rev-vdW-DF2": {"apart": {"SiH2Cl2*": "Si to 1 Co; H to 1 Co; Cl to 1 Co", "SiHCl2*": "Si to 2 Co and 2 Si; H to 1 Co", "H*": "H to 1 Co"}, "along_the_path": {"before": {"eV_against_the_top_on_the_structures_mesh": -0.24, "parting_Si2–H3_Å": 1.87, "bonded": "Si to 1 Co; H to 1 Co; Cl to 1 Co"}, "top": {"eV_against_the_top_on_the_structures_mesh": 0.0, "parting_Si2–H3_Å": 2.59, "bonded": "Si to 1 Co; H to 1 Co; Cl to 1 Co"}, "after": {"eV_against_the_top_on_the_structures_mesh": -0.06, "parting_Si2–H3_Å": 2.88, "bonded": "Si to 1 Co; H to 2 Co; Cl to 1 Co"}}, "at_the_top": {"bonds_to_the_slab_Å": {"Si2–Co(s)": [2.21], "H3–Co(s)": [1.55], "Cl5–Co(s)": [2.43]}, "own_bonds_Å": {"Cl1–Si2": 2.12, "Si2–H4": 1.5, "Si2–Cl5": 2.28}, "bader_charge_e": -0.45, "bader_charges_e": {"Cl1": -0.75, "Si2": 1.81, "H3": -0.2, "H4": -0.63, "Cl5": -0.68}, "work_function_eV": {"the_layer_alone": 4.06, "with_it": 4.41}, "wavenumbers_cm-1": "477i 47 78 97 129 173 183 282 317 423 460 718 765 1720 2083", "to_the_nearest_spectators_Å": ["Cl5–H(l) 2.69", "H3–C(l) 2.79", "Cl1–H(l) 2.83"], "structure_Å": "Cl1 0.00 0.00 3.33; Si2 -1.35 0.93 1.97; H3 0.73 1.79 0.70; H4 -2.04 1.88 2.91; Cl5 -3.02 -0.62 2.08; Co(s) -0.60 1.50 -0.03; Co(s) -3.69 -1.45 -0.10; H(l) -3.07 -3.26 2.56; C(l) 2.24 3.83 1.85; H(l) 2.62 -0.24 2.28"}}, "notes": ["Some of the clean face's values are from a cell of another width."], "doubts": ["Some of these results are doubtful; see the notes after them."], "notes_on_the_results": {"doubts": ["On PET-MAD 7 of 56 starts of SiH2Cl2* broke up, so it may split where it reaches the slab, as most of those starts put it in a ready hole in the layer. Its state is only the lowest that stayed whole."]}, "run_times": ["a search for a fragment's layers with the learned potential PET-MAD (288 atoms): 15,707 s on 16 vCPUs (AMD EPYC).", "anneals by molecular dynamics, and relaxations with a learned potential, and not DFT (176 atoms): 137 s on one shared H100.", "relaxations with a learned potential, and not DFT (176 atoms): 2 s on one shared H100.", "rev-vdW-DF2 relaxation of a slab in our DFT code, 4 runs (176 atoms): 297 to 622 s each on 16 vCPUs (AMD EPYC).", "rev-vdW-DF2 single point on a slab in our DFT code, with a search for lower electronic states, 4 runs (176 to 181 atoms): 99 to 3,667 s each on 16 vCPUs (AMD EPYC, Intel Xeon).", "a search for a fragment's poses with the learned potential PET-MAD (133 atoms): 1,184 s on 16 vCPUs (AMD EPYC).", "a search for a step's saddles with the learned potential PET-MAD, 2 runs (133 to 181 atoms): 1,628 to 1,999 s each on 16 vCPUs (AMD EPYC).", "a search for a fragment's poses among spectators with the learned potential PET-MAD (181 atoms): 1,657 s on 16 vCPUs (AMD EPYC).", "rev-vdW-DF2 search for a saddle and its ends in our DFT code, with the learned potential PET-MAD choosing the steps (181 atoms): 1,555 s on 16 vCPUs (AMD EPYC).", "r²SCAN+rVV10 single point on a slab in our DFT code, with a search for lower electronic states, 2 runs (176 to 181 atoms): 273 to 466 s each on 16 vCPUs (AMD EPYC, Intel Xeon).", "optB88-vdW single point on a slab in our DFT code, with a search for lower electronic states, 2 runs (176 to 181 atoms): 91 to 111 s each on 16 vCPUs (AMD EPYC, Intel Xeon).", "RPBE single point on a slab in our DFT code, with a search for lower electronic states, 2 runs (176 to 181 atoms): 41 to 51 s each on 16 vCPUs (AMD EPYC).", "rev-vdW-DF2 force constants of an adsorbate by finite differences in our DFT code (181 atoms): 1,317 s on 16 vCPUs (Intel Xeon)."]}